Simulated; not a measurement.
{"formula": "CeMgNi4", "space_group": "F-43m", "property": "shifts of the vibrations at Γ with pressure", "method": {"name": "harmonic modes at Γ, from force constants by perturbation theory in r²SCAN, in cells with 2% less and more volume, with the shape and atoms relaxed", "program": "The DFT code, with our own scripts for the modes and their slopes", "known_error": "In our only test on a metal, Sb, the slope was nearly twice the measured one, while in 14 insulators without moments, half of 62 measured slopes, all under 10 cm⁻¹ per GPa, were met within 0.4."}, "notes": ["A Grüneisen parameter is −d ln ν/d ln V, and a slope is that times the frequency over the bulk modulus, both at zero pressure and 0 K.", "In our tests, two codes' Grüneisen parameters differed by up to 0.15 for lines above 170 cm⁻¹, and mostly by up to 0.4 for those from 90 to 150, and none under 90 was compared. For a line near 90 cm⁻¹ that pressure softens fast, they were −5.9 and −4.4.", "In our tests on 20 non-magnetic metals in r²SCAN, 1.5 times the k-points along each axis changed the highest line's Grüneisen parameter by 3% or less in 18, and by 10 and 14% in the other two.", "The k-points can move a metal's low modes far: in our tests a denser mesh raised one by half in one metal, and made a large imaginary one real in another.", "The remaining notes are on the crystal's structure and ground state.", "r²SCAN leaves the 4f electron of trivalent Ce at the Fermi level, which can make an insulator a metal. A partly filled 4f shell has several states in r²SCAN, and a calculation can end in one that is up to 0.1 eV per atom above the lowest."], "caution": "Some of these results are doubtful; see the notes after them.", "values": {"highest_mode_slope_cm-1_per_GPa": 5.3, "highest_mode_gruneisen_parameter": 2.36, "least_gruneisen_parameter_of_modes_from_50_cm-1": 0.2, "modes": [{"frequency_cm-1": 118, "symmetry": "T1", "allowed_in": "neither Raman nor infrared", "gruneisen_parameter": 0.2, "slope_cm-1_per_GPa": 0.2, "kinetic_energy_and_motion": "Ni 100%"}, {"frequency_cm-1": 123, "symmetry": "T2", "allowed_in": "Raman and infrared", "gruneisen_parameter": 1.9, "slope_cm-1_per_GPa": 1.7, "kinetic_energy_and_motion": "Ce 53%, Ni 42%"}, {"frequency_cm-1": 191, "symmetry": "E", "allowed_in": "Raman", "gruneisen_parameter": 1.97, "slope_cm-1_per_GPa": 2.7, "kinetic_energy_and_motion": "Ni 100%"}, {"frequency_cm-1": 234, "symmetry": "T2", "allowed_in": "Raman and infrared", "gruneisen_parameter": 2.04, "slope_cm-1_per_GPa": 3.5, "kinetic_energy_and_motion": "Ni 92%"}, {"frequency_cm-1": 254, "symmetry": "T2", "allowed_in": "Raman and infrared", "gruneisen_parameter": 1.48, "slope_cm-1_per_GPa": 2.7, "kinetic_energy_and_motion": "Mg 84%"}, {"frequency_cm-1": 308, "symmetry": "A1", "allowed_in": "Raman", "gruneisen_parameter": 2.36, "slope_cm-1_per_GPa": 5.3, "kinetic_energy_and_motion": "Ni 100%"}], "bulk_modulus_GPa": 137}, "structure": {"cell": {"a": 6.962}, "sites": [["Ce", "4a", 0, 0, 0], ["Mg", "4c", 0.25, 0.25, 0.25], ["Ni", "16e", 0.6236, 0.6236, 0.6236]], "relaxed_in": "r²SCAN", "starting_structure": "a calculated one from the Materials Project"}, "ground_state": {"method": "r²SCAN", "program": "dft", "energy_above_hull_meV_per_atom": 0, "magnetic_order": "none"}, "notes_on_the_results": {"notes": ["If it's really a metal, free electrons largely hide the infrared lines.", "A separate calculation of its harmonic spectrum, by frozen waves, found no imaginary mode at its own wavevectors."]}, "run_times": {"this_property": ["r²SCAN relaxation in a fixed cell, 3 runs (6 atoms, 1,024 k-points): from 18 s (1 step) to 26 s (3 steps) on 4 vCPUs (Intel Xeon), summing to 68 s.", "r²SCAN DFPT Γ-point phonons with their ground state, 3 runs (6 atoms, 1,024 k-points): 2.2 to 7.2 min each on 16 vCPUs, summing to 12 min.", "Together these used 3.2 vCPU-hours."]}}